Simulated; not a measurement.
{"formula": "MgZn3O4", "space_group": "Cm", "property": "point defect", "of": {"defect": "interstitial Zn"}, "method": {"name": "DD-RSH-CAM supercell at one k-point, with the atoms held where r²SCAN left them after a search in PBEsol, and corrected for its size", "program": "VASP 6.6.1, with our DFT code for the band gap and the permittivities, and pydefect 0.10.1 for the correction", "known_error": "This sort of defect wasn't checked systematically, but donors' levels deeper than 0.1 eV were 0.4 eV from measured ones on average, and anion vacancies' 0.2 eV."}, "notes": ["Charges from +2 to 0 were calculated, in a supercell of 72 atoms whose images lie 9.8 Å apart. There, at one mean-value k-point, away from Γ, VASP relaxed six defect structures with PBEsol, and then, with r²SCAN, the best at each charge that the defect held. A relaxation stops, often at its first step in the second functional, once it is predicted to gain under 4 meV more in the first or 8 meV in the second, and that gain is counted. One that runs out of steps may have up to 50 meV left. The size correction (after Kumagai and Oba) uses a static permittivity of 7.6 to 8.6 by axis.", "Only its likeliest places were calculated, so a lower one may have been missed.", "The remaining notes are on the crystal's structure and ground state.", "The gap of an oxide of Zn, Cd, In or tetravalent Sn in r²SCAN is often half the real one."], "caution": "Some of these results are doubtful; see the notes after them.", "structure": {"cell": {"a": 11.784, "b": 3.25, "c": 5.609, "beta": 118.43}, "sites": [["Mg", "2a", 0, 0, 0], ["Zn", "2a", 0.2474, 0, 0.9094], ["Zn", "2a", 0.4985, 0, 0.495], ["Zn", "2a", 0.7481, 0, 0.4147], ["O", "2a", 0.0565, 0, 0.7219], ["O", "2a", 0.3064, 0, 0.3042], ["O", "2a", 0.5571, 0, 0.2204], ["O", "2a", 0.8096, 0, 0.8084]], "relaxed_in": "r²SCAN", "starting_structure": "a calculated one from the Materials Project"}, "values": {"stable_charges": null, "transition_levels": null}, "ground_state": {"method": "r²SCAN", "program": "our DFT code", "energy_above_hull_meV_per_atom": 25, "magnetic_order": "none"}, "notes_on_the_results": {"notes": ["VASP then ran DD-RSH-CAM on two of the defect's structures and on the perfect cell, with the atoms held. Those are the states that were stable in r²SCAN or might become so, and the hybrid hasn't tested any other charge. The valence-band top is the perfect cell's highest level, moved by r²SCAN's step from its k-point to the true top, and the gap of 4.7 eV is DD-RSH-CAM's by our DFT code. DD-RSH-CAM's share of exact exchange falls from 100% at short range to 26% at long range, which is the inverse of the crystal's electronic permittivity, and is half way between at 0.3 Å.", "Its levels in DD-RSH-CAM aren't settled, since at a charge of +1 a carrier has a wide orbital, which in so small a cell gains up to 0.5 eV too much by exchange with itself.", "Counting from the valence-band top, the study from r²SCAN's energies, in HSE06's gap of 3.1 eV, has (+2/+1) shallow, about 0.22 eV from the conduction-band bottom by a hydrogen-like model; (+1/0) shallow, about 0.054 eV from the conduction-band bottom by a hydrogen-like model.", "These further numbers aren't settled. By DD-RSH-CAM's own states, at +2 and +1, (+2/+1) lies 0.54 eV below the conduction-band bottom. The energy of so spread an electron depends on the cell. At its one k-point, the perfect crystal's lowest empty level lies 0.84 eV above the conduction-band bottom, and the electron gains up to 0.49 eV by exchange with itself."]}, "run_times": {"this_property": ["Our DFT code, r²SCAN DFPT permittivity and Born charges with their ground state (8 atoms, 160 k-points, further k-points of its own for the field's response): 32 s on 16 vCPUs (AMD EPYC).", "Our DFT code, RPA@r²SCAN dielectric matrix at one q-point with its ground state (8 atoms, 6 k-points, 848 empty bands, 150 eV screening cutoff): 21 s on 4 vCPUs (AMD EPYC).", "Our DFT code, DD-RSH-CAM single point (8 atoms, 108 k-points): 32 s on 16 vCPUs (AMD EPYC).", "Our DFT code, DD-RSH-CAM's screened stand-in single point with band energies (8 atoms, 108 k-points, bands at 1 k-point): 34 s on 16 vCPUs (AMD EPYC).", "Our DFT code, r²SCAN single point (8 atoms, 96 k-points): 5 s on 4 vCPUs (AMD EPYC 9R45).", "Our DFT code, HSE06 single point with band energies (8 atoms, 108 k-points, bands at 1 k-point): 26 s on 16 vCPUs (AMD EPYC).", "Our DFT code, r²SCAN single point with band energies (8 atoms, 225 k-points, bands at 4 k-points): 7 s on 4 vCPUs (Intel Xeon 6975P-C).", "Our DFT code, r²SCAN DFPT Γ-point phonons, permittivity and Born charges with their ground state (8 atoms, 160 k-points, further k-points of its own for the field's response): 1.8 min on 4 vCPUs (AMD EPYC 9R45).", "pydefect, finite-size charge corrections, 7 runs: 2 to 3 s each on 4 vCPUs, summing to 15 s.", "Its runs, timed or not, include those on the perfect crystal, and the semilocal search for the defect's structures."]}}